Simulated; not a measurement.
{"formula": "Sr2P2Se6", "space_group": "P2_1/c", "property": "lattice thermal conductivity", "of": {"temperature_K": 300}, "method": {"name": "the phonons' Boltzmann equation with three-phonon, four-phonon and isotope scattering, and wave-like tunnelling between branches, on forces from r²SCAN+rVV10", "program": "The DFT code, phono3py 4.13 and FourPhonon 1.3, with our own scripts for the force constants", "known_error": "In our test of r²SCAN near 300 K on 44 crystals that are bonded in three dimensions, it lay typically 13% above single crystals' measured values and 50% above polycrystals', and one in ten was off by a factor of 2."}, "notes": ["The conductivity is a mean over directions, for the perfect lattice as it is at 0 K, whether or not that survives to this temperature.", "The force constants were fitted to the forces in 70 randomly displaced supercells, with Born charges found by perturbation theory with r²SCAN.", "The strongest bonds set the cubic forces' share, which says little of a loosely held atom.", "The carriers' medians are weighted by the heat that each mode carries, and that of the free path needn't be the product of the other two. These medians follow whichever modes still carry the heat, so more scattering can raise them.", "Branches are counted from the lowest at each wavevector.", "The phonons' mesh has 315 wavevectors, and a listed mode's share of the heat is that of all its equivalent wavevectors together. The modes nearest Γ also stand for the longer waves that the mesh misses, so their shares, and those of the lowest frequencies, depend on the mesh.", "Tunnelling between branches is in the conductivity, and is left out of the shares of the heat and of the medians.", "An element's sites are numbered in the order in which the structure lists them.", "Wavevectors q are in the reciprocal axes of the conventional cell.", "The remaining notes are on the crystal's structure and ground state.", "The gap in r²SCAN+rVV10 is typically 20 to 30% too narrow, by our tests."], "structure": {"cell": {"a": 6.984, "b": 7.794, "c": 11.883, "beta": 124.42}, "sites": [["Sr", "4e", 0.213, 0.1084, 0.2511], ["P", "4e", 0.1227, 0.6064, 0.0636], ["Se", "4e", 0.109, 0.1965, 0.9461], ["Se", "4e", 0.28, 0.6996, 0.959], ["Se", "4e", 0.3676, 0.0018, 0.7655]], "relaxed_in": "r²SCAN+rVV10", "starting_structure": "a measured one from the Crystallography Open Database"}, "values": {"conductivity_W_per_m_K": 1.3, "conductivity_by_axis_W_per_m_K": {"a": 1.3, "b": 1.2, "c": 1.6}, "principal_conductivities_W_per_m_K": [1.2, 1.2, 1.6], "isotopically_pure_conductivity_W_per_m_K": 1.3, "conductivity_in_100_nm_grains_W_per_m_K": 0.99, "conductivity_by_axis_within_one_100_nm_grain_W_per_m_K": {"a": 0.93, "b": 0.9, "c": 1.2}, "frequency_below_which_heat_is_carried_in_100_nm_grains_cm-1": {"50%": 35, "90%": 98}, "percent_of_heat_by_the_lowest_three_branches_in_100_nm_grains": 68, "lattice_thermal_diffusivity_mm2_per_s": 0.94, "isochoric_heat_capacity_MJ_per_m3_K": 1.42, "heat_carriers": {"median_free_path_nm": 29, "median_speed_km_per_s": 1.8, "median_lifetime_ps": 13, "percent_of_heat_capacity_that_carries_half_the_heat": 0.68}, "frequency_below_which_heat_is_carried_cm-1": {"50%": 30, "90%": 82}, "percent_of_heat_by_frequency_cm-1": {"0 to 20": 28, "20 to 40": 41, "40 to 60": 15, "60 to 80": 5, "80 to 100": 4, "100 to 120": 3, "over 120": 4}, "percent_of_heat_by_branch": {"1": 27, "2": 24, "3": 25, "4": 4, "5": 2, "6": 2, "7 to 60": 16}, "modes_that_carry_the_most_heat": [{"branch": 3, "at": "q = (0, 1/7, 0)", "equivalent_wavevectors": 2, "frequency_cm-1": 19, "speed_km_per_s": 3.0, "lifetime_ps": 47, "percent_of_heat": 3.4}, {"branch": 1, "at": "q = (1/9, 0, 0)", "equivalent_wavevectors": 2, "frequency_cm-1": 11, "speed_km_per_s": 2.1, "lifetime_ps": 75, "percent_of_heat": 2.6}, {"branch": 3, "at": "q = (1/9, 0, −1/5)", "equivalent_wavevectors": 2, "frequency_cm-1": 23, "speed_km_per_s": 3.6, "lifetime_ps": 26, "percent_of_heat": 2.5}, {"branch": 3, "at": "q = (1/9, 1/7, 0)", "equivalent_wavevectors": 4, "frequency_cm-1": 30, "speed_km_per_s": 3.2, "lifetime_ps": 18, "percent_of_heat": 2.3}, {"branch": 3, "at": "q = (1/9, 0, 0)", "equivalent_wavevectors": 2, "frequency_cm-1": 23, "speed_km_per_s": 3.5, "lifetime_ps": 24, "percent_of_heat": 2.3}, {"branch": 2, "at": "q = (1/9, 0, 0)", "equivalent_wavevectors": 2, "frequency_cm-1": 12, "speed_km_per_s": 1.9, "lifetime_ps": 82, "percent_of_heat": 2.2}, {"branch": 2, "at": "q = (1/9, 1/7, −1/5)", "equivalent_wavevectors": 4, "frequency_cm-1": 16, "speed_km_per_s": 2.1, "lifetime_ps": 38, "percent_of_heat": 2.1}, {"branch": 3, "at": "q = (1/9, 1/7, −1/5)", "equivalent_wavevectors": 4, "frequency_cm-1": 31, "speed_km_per_s": 3.4, "lifetime_ps": 14, "percent_of_heat": 2.0}], "heat_capacity_weighted_anharmonic_linewidth_percent_of_frequency": 1.8, "cubic_forces_at_classical_thermal_displacements_percent_of_harmonic": 18, "four_phonon_percent_of_heat_carrying_phonons_scattering": 7, "tunnelling_percent_of_conductivity": 11}, "ground_state": {"method": "r²SCAN+rVV10", "program": "dft", "energy_above_hull_meV_per_atom": 0, "magnetic_order": "none"}, "notes_on_the_results": {"notes": ["The direction of the lowest principal value lies 7° from the normal to b and c.", "The conductivity would be 11% higher without four-phonon scattering, and unchanged in the relaxation-time approximation.", "Our own correction for the longest sound waves, which phono3py's mesh samples poorly, gives 15% of the conductivity.", "The grains' walls are taken to scatter every phonon. The conductivity in grains includes 0.15 W/(m K) of tunnelling, which was calculated again with the walls' scattering added to the modes' widths. The values by axis within one grain include tunnelling.", "Tunnelling isn't calculated again for the mean values without four-phonon scattering and with one isotope of each element, but is held at 0.14 W/(m K).", "By the fitted force constants, the lowest optical mode at Γ is 57 cm⁻¹, with 72% of its kinetic energy on Se (38% on Se3 and 21% on Se1) and 25% on Sr; and the lowest mode of the waves that double the cell, at q = (1/2, 0, 0), is 31 cm⁻¹, with 58% of its kinetic energy on Se (26% on Se3 and 20% on Se1) and 34% on Sr. Under 40 cm⁻¹ the fit can be off by tens of cm⁻¹, and can hide a weak instability. A mode can be low because its atoms are heavy, so these shares needn't show which atom is held most loosely.", "A separate calculation of its harmonic spectrum, by frozen waves, found no imaginary mode at its own wavevectors."]}, "run_times": {"this_property": ["Drawing of randomly displaced supercells: 2 s on 4 vCPUs (Intel Xeon).", "r²SCAN+rVV10 single point, 26 runs: from 29 s (80 atoms, 3 k-points) to 5.7 min (100 atoms, 4 k-points) on 4 vCPUs, summing to 41 min.", "r²SCAN+rVV10 single point, 47 runs: from 17 s (60 atoms, 6 k-points) to 1.7 min (100 atoms, 9 k-points) on 16 vCPUs, summing to 26 min.", "r²SCAN+rVV10 single point (100 atoms, 9 k-points): 4 s on one H100 GPU.", "r²SCAN DFPT permittivity and Born charges with their ground state (20 atoms, 36 k-points, further k-points of its own for the field's response): 45 s on 16 vCPUs (AMD EPYC).", "phono3py and FourPhonon, phonon Boltzmann transport with three-phonon scattering and randomly sampled four-phonon processes, after a fit of force constants to given forces (20 atoms, 315 three-phonon q-points): 5.2 min on 16 vCPUs (AMD EPYC).", "Together these used 11 vCPU-hours and 4 s of an H100."]}}